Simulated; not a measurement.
{"material": "ZrZn₂ on F-terminated diamond(001)", "family": "contacts to diamond", "design": {"semiconductor": "diamond", "face": "(001)", "contact": "ZrZn2", "termination": "F"}, "name": "ZrZn₂ on F-terminated diamond(001)", "semiconductor": "diamond", "semiconductor_face": "(001)", "contact": "ZrZn2", "contact_structure": "relaxed from COD 1540924", "contact_space_group": "Fd-3m", "spin": "none, so any magnetic order is left out", "terminating_element": "F", "segregated_element": null, "method": "Periodic cells of alternating semiconductor and contact, each with two interfaces and its own orientation of the contact, which takes the strain. The learned potential PET-MAD chose each cell's endings and arrangement. Our DFT code then relaxed all but the semiconductor's middle in r²SCAN (PAW, 480 eV). A barrier joins r²SCAN's Fermi level to the bulk's HSE06 band edges through the electrostatic potential in that middle, with spin–orbit coupling in the valence edge. It and the interface energy are means of the cell's two interfaces. The interface energy is against the bulk semiconductor and the strained contact, whose strain energy is the learned potential's, at the chemical potentials given, which are in the middle of any range that is left free, and against the pure element for any added atoms. That with no reservoir has each cell at the potentials that favour it least, of those that the two crystals allow. A relaxation has settled once its forces are under 0.12 eV/Å and the next step promises under 0.03 eV, or once they are under 0.35 eV/Å and two steps have gained under 0.03 eV.", "check_against_measurements": {"summary": "This method failed its comparison with measurements on such contacts. Against published hole barriers of 38 contacts on bare or terminated diamond, it was 0.62 eV off (root mean square), and 0.31 eV too high on average. The difference between two contacts or terminations was 0.66 eV off, which ties with the 0.67 eV of predicting none. Compounds and interface energies are unchecked. That comparison came before terminated faces were made to keep their order, and a rerun of most of those cases was no better. The calculated gap is 5.30 eV, against a measured 5.47 (as quoted by Baumann and Nemanich, Journal of Applied Physics 83, 2072, 1998). So these values are this method's, and aren't known to be a real contact's.", "properties": {}}, "notes": ["the interface energy includes the added atoms' binding, against their own gas or crystal, so it can be negative", "every interface is clean and at 0 K; the search lets the outer 3 to 4 Å of each crystal mix, which for a reactive metal can take up most or all of the contact, as that may be only 11 Å thick", "the search is short and can miss the lowest arrangement, and the barriers have no image lowering or band bending", "the k-mesh is shifted to leave out the zone's centre, so states at a band's very edge aren't sampled; a negative barrier means that the Fermi level lies in the band, and its size is rough", "VASP supplied the band edges' small steps from the k-mesh to the true extrema, and the spin–orbit shift", "each face has one terminating atom for each of its outer atoms, and the search favoured arrangements that keep that layer on it under the contact"], "caution": "Some of these results are doubtful; see the notes after them.", "electron_barrier_eV": 0.56, "hole_barrier_eV": 4.74, "hse06_band_gap_eV": 5.3, "interface_energy_J_per_m2": -2.39, "interface_energy_with_no_reservoir_J_per_m2": -2.26, "values_are": "means over the cells", "cells_without_a_result": 0, "barrier_standard_error_eV": 0.2, "barrier_standard_error_is": "from these cells' scatter", "chemical_potentials_against_the_elements_eV": {"C": 0.0, "Zr": -0.5, "Zn": -0.25}, "cells": [{"contact_face": "(110)", "contact_strains_percent": [2.9, -3.0], "area_angstrom2": 38.0, "formula": "C120F12Zn22Zr12", "electron_barrier_eV": 0.76, "hole_barrier_eV": 4.53, "interface_energy_J_per_m2": -2.42, "k_mesh": [6, 4, 1], "largest_force_eV_per_angstrom": 0.183, "relaxation_settled": false, "thickest_mixed_layer_angstrom": 0.0, "contact_atoms": 34, "contact_atoms_over_3.6_angstrom_from_the_semiconductors": 34, "structure_from_the_learned_potential": {"lattice_angstrom": [[5.035, 0.0, 0.0], [0.0, 7.553, 0.0], [0.234, 1.228, 36.576]], "species": ["Zr", "Zr", "Zn", "Zn", "Zn", "Zn", "Zn", "Zn", "Zr", "Zr", "F", "F", "F", "F", "F", "F", "C", "C", "C", "C", "C", "C", "C", "C", "C", "C", "C", "C", "C", "C", "C", "C", "C", "C", "C", "C", "C", "C", "C", "C", "C", "C", "C", "C", "C", "C", "C", "C", "C", "C", "C", "C", "C", "C", "C", "C", "C", "C", "C", "C", "C", "C", "C", "C", "C", "C", "C", "C", "C", "C", "C", "C", "C", "C", "C", "C", "C", "C", "C", "C", "C", "C", "C", "C", "C", "C", "C", "C", "C", "C", "C", "C", "C", "C", "C", "C", "C", "C", "C", "C", "C", "C", "C", "C", "C", "C", "C", "C", "C", "C", "C", "C", "C", "C", "C", "C", "C", "C", "C", "C", "C", "C", "C", "C", "C", "C", "C", "C", "C", "C", "C", "C", "C", "C", "C", "C", "F", "F", "F", "F", "F", "F", "Zr", "Zr", "Zn", "Zn", "Zn", "Zn", "Zn", "Zn", "Zr", "Zr", "Zn", "Zn", "Zn", "Zn", "Zr", "Zr", "Zn", "Zn", "Zn", "Zn", "Zr", "Zr", "Zn", "Zn"], "cartesian_positions_angstrom": [[0.564, 1.504, -14.9], [3.081, 3.575, -14.898], [1.824, 6.316, -14.832], [4.338, 6.313, -14.828], [3.087, 0.505, -13.426], [0.563, 4.58, -13.42], [1.827, 2.549, -12.646], [4.347, 2.537, -12.649], [0.595, 7.328, -12.282], [3.099, 5.307, -12.253], [1.272, 6.269, -10.129], [3.81, 6.293, -10.109], [1.246, 1.241, -10.106], [3.776, 3.819, -10.115], [1.251, 3.773, -10.092], [3.772, 1.255, -10.105], [1.711, 3.775, -8.797], [3.328, 1.251, -8.803], [1.715, 1.252, -8.795], [3.319, 3.782, -8.798], [3.329, 6.29, -8.775], [1.724, 6.288, -8.781], [1.332, 7.551, -8.022], [3.706, 5.031, -8.016], [1.338, 2.516, -8.023], [1.336, 5.029, -8.011], [3.704, 2.516, -8.033], [3.704, 7.551, -8.014], [0.002, 2.512, -7.208], [0.001, 7.554, -7.202], [5.034, 5.029, -7.202], [2.525, 2.514, -7.034], [2.523, 5.033, -7.024], [2.519, 7.548, -7.028], [0.0, 1.258, -6.274], [5.037, 6.293, -6.28], [5.042, 3.77, -6.278], [2.523, 3.771, -6.174], [2.521, 1.255, -6.176], [2.52, 6.291, -6.175], [3.792, 1.258, -5.332], [1.248, 6.291, -5.338], [1.248, 1.254, -5.336], [1.251, 3.777, -5.334], [3.797, 3.777, -5.336], [3.791, 6.291, -5.337], [3.79, 2.519, -4.447], [1.248, 5.036, -4.445], [3.787, 5.035, -4.446], [3.791, 7.55, -4.448], [1.246, 2.514, -4.448], [1.245, 7.548, -4.447], [2.518, 0.0, -3.561], [2.518, 2.518, -3.561], [2.518, 5.036, -3.561], [0.0, 0.0, -3.561], [0.0, 2.518, -3.561], [0.0, 5.036, -3.561], [2.518, 1.259, -2.67], [2.518, 3.777, -2.67], [2.518, 6.294, -2.67], [0.0, 1.259, -2.67], [0.0, 3.777, -2.67], [5.036, 6.294, -2.67], [3.777, 6.294, -1.78], [3.777, 1.259, -1.78], [3.777, 3.777, -1.78], [1.259, 6.294, -1.78], [1.259, 1.259, -1.78], [1.259, 3.777, -1.78], [3.777, 7.553, -0.89], [3.777, 2.518, -0.89], [3.777, 5.036, -0.89], [1.259, 7.553, -0.89], [1.259, 2.518, -0.89], [1.259, 5.036, -0.89], [0.0, 5.036, 0.0], [0.0, 0.0, 0.0], [0.0, 2.518, 0.0], [2.518, 5.036, 0.0], [2.518, 0.0, 0.0], [2.518, 2.518, 0.0], [0.0, 6.294, 0.89], [0.0, 1.259, 0.89], [0.0, 3.777, 0.89], [2.518, 6.294, 0.89], [2.518, 1.259, 0.89], [2.518, 3.777, 0.89], [1.259, 3.777, 1.78], [1.259, 6.294, 1.78], [1.259, 1.259, 1.78], [3.777, 3.777, 1.78], [3.777, 6.294, 1.78], [3.777, 1.259, 1.78], [1.259, 5.036, 2.67], [1.259, 7.553, 2.67], [1.259, 2.518, 2.67], [3.777, 5.036, 2.67], [3.777, 7.553, 2.67], [3.777, 2.518, 2.67], [2.518, 2.518, 3.561], [2.518, 5.036, 3.561], [2.518, 0.0, 3.561], [5.036, 2.518, 3.561], [5.036, 5.036, 3.561], [5.036, 0.0, 3.561], [0.008, 3.775, 4.448], [2.503, 1.258, 4.448], [0.008, 6.296, 4.45], [2.508, 6.296, 4.451], [2.508, 3.776, 4.451], [0.003, 1.257, 4.449], [3.771, 1.257, 5.288], [3.777, 6.293, 5.288], [3.777, 3.775, 5.291], [1.256, 3.775, 5.388], [1.257, 6.299, 5.388], [1.254, 1.256, 5.384], [3.769, 5.036, 6.143], [3.77, -0.001, 6.145], [3.771, 2.516, 6.143], [1.251, 5.036, 6.313], [1.255, 0.004, 6.319], [1.253, 2.514, 6.316], [4.954, 5.041, 7.134], [2.588, 0.002, 7.14], [4.955, 7.554, 7.135], [4.956, 2.523, 7.136], [2.587, 2.517, 7.133], [2.582, 5.04, 7.134], [2.964, 3.779, 7.896], [4.568, 3.78, 7.901], [2.972, 6.293, 7.914], [4.581, 1.265, 7.909], [4.578, 6.297, 7.915], [2.968, 1.261, 7.921], [0.007, 6.287, 9.207], [0.024, 1.279, 9.212], [2.513, 1.271, 9.219], [2.518, 6.259, 9.227], [2.49, 3.771, 9.233], [5.011, 3.813, 9.248], [3.294, 4.766, 11.352], [0.758, 2.752, 11.376], [2.041, 7.547, 11.735], [4.561, 7.532, 11.738], [0.796, 5.499, 12.506], [3.304, 2.019, 12.516], [2.055, 3.767, 13.917], [4.57, 3.764, 13.92], [3.311, 6.508, 13.988], [0.796, 1.023, 13.991], [3.315, 1.873, 15.214], [0.794, 5.656, 15.215], [4.573, 7.541, 16.536], [2.056, 7.541, 16.534], [3.316, 4.7, 16.54], [0.796, 2.835, 16.545], [0.797, 5.654, 17.833], [3.313, 1.876, 17.833], [2.056, 3.766, 19.128], [4.574, 3.767, 19.128], [0.797, 0.923, 19.123], [3.313, 6.609, 19.128], [3.314, 1.881, 20.449], [0.796, 5.65, 20.453]]}, "structure_relaxed_in_r2scan": {"lattice_angstrom": [[5.035, 0.0, 0.0], [0.0, 7.553, 0.0], [0.28, 1.222, 38.886]], "species": ["Zr", "Zr", "Zn", "Zn", "Zn", "Zn", "Zn", "Zn", "Zr", "Zr", "F", "F", "F", "F", "F", "F", "C", "C", "C", "C", "C", "C", "C", "C", "C", "C", "C", "C", "C", "C", "C", "C", "C", "C", "C", "C", "C", "C", "C", "C", "C", "C", "C", "C", "C", "C", "C", "C", "C", "C", "C", "C", "C", "C", "C", "C", "C", "C", "C", "C", "C", "C", "C", "C", "C", "C", "C", "C", "C", "C", "C", "C", "C", "C", "C", "C", "C", "C", "C", "C", "C", "C", "C", "C", "C", "C", "C", "C", "C", "C", "C", "C", "C", "C", "C", "C", "C", "C", "C", "C", "C", "C", "C", "C", "C", "C", "C", "C", "C", "C", "C", "C", "C", "C", "C", "C", "C", "C", "C", "C", "C", "C", "C", "C", "C", "C", "C", "C", "C", "C", "C", "C", "C", "C", "C", "C", "F", "F", "F", "F", "F", "F", "Zr", "Zr", "Zn", "Zn", "Zn", "Zn", "Zn", "Zn", "Zr", "Zr", "Zn", "Zn", "Zn", "Zn", "Zr", "Zr", "Zn", "Zn", "Zn", "Zn", "Zr", "Zr", "Zn", "Zn"], "cartesian_positions_angstrom": [[0.503, 1.562, -16.144], [3.021, 3.512, -16.142], [1.762, 6.313, -16.126], [4.28, 6.313, -16.126], [3.021, 0.576, -14.69], [0.503, 4.5, -14.69], [1.764, 2.539, -13.624], [4.282, 2.538, -13.622], [0.503, 7.351, -13.682], [3.021, 5.281, -13.677], [1.254, 6.294, -10.103], [3.776, 6.299, -10.097], [1.251, 1.26, -10.096], [3.78, 3.776, -10.096], [1.251, 3.78, -10.096], [3.782, 1.264, -10.094], [1.706, 3.78, -8.829], [3.329, 1.262, -8.826], [1.707, 1.26, -8.828], [3.327, 3.776, -8.827], [3.326, 6.296, -8.823], [1.707, 6.295, -8.83], [1.336, 7.553, -8.024], [3.698, 5.035, -8.022], [1.339, 2.52, -8.022], [1.336, 5.039, -8.022], [3.701, 2.52, -8.02], [3.697, 7.555, -8.02], [0.002, 2.518, -7.211], [0.0, 7.554, -7.209], [5.035, 5.036, -7.209], [2.52, 2.518, -7.034], [2.517, 5.036, -7.035], [2.516, 7.553, -7.034], [0.001, 1.261, -6.284], [5.036, 6.295, -6.284], [5.036, 3.776, -6.284], [2.519, 3.778, -6.182], [2.517, 1.259, -6.18], [2.516, 6.294, -6.18], [3.79, 1.258, -5.342], [1.245, 6.294, -5.34], [1.245, 1.258, -5.34], [1.247, 3.777, -5.342], [3.791, 3.777, -5.342], [3.789, 6.294, -5.341], [3.79, 2.518, -4.452], [1.246, 5.035, -4.45], [3.789, 5.036, -4.45], [3.789, 7.553, -4.45], [1.245, 2.518, -4.451], [1.246, 7.552, -4.45], [2.518, 0.0, -3.561], [2.518, 2.518, -3.561], [2.518, 5.036, -3.561], [0.0, 0.0, -3.561], [0.0, 2.518, -3.561], [0.0, 5.036, -3.561], [2.518, 1.259, -2.67], [2.518, 3.777, -2.67], [2.518, 6.294, -2.67], [0.0, 1.259, -2.67], [0.0, 3.777, -2.67], [5.036, 6.294, -2.67], [3.777, 6.294, -1.78], [3.777, 1.259, -1.78], [3.777, 3.777, -1.78], [1.259, 6.294, -1.78], [1.259, 1.259, -1.78], [1.259, 3.777, -1.78], [3.777, 7.553, -0.89], [3.777, 2.518, -0.89], [3.777, 5.036, -0.89], [1.259, 7.553, -0.89], [1.259, 2.518, -0.89], [1.259, 5.036, -0.89], [0.0, 5.036, 0.0], [0.0, 0.0, 0.0], [0.0, 2.518, 0.0], [2.518, 5.036, 0.0], [2.518, 0.0, 0.0], [2.518, 2.518, 0.0], [0.0, 6.294, 0.89], [0.0, 1.259, 0.89], [0.0, 3.777, 0.89], [2.518, 6.294, 0.89], [2.518, 1.259, 0.89], [2.518, 3.777, 0.89], [1.259, 3.777, 1.78], [1.259, 6.294, 1.78], [1.259, 1.259, 1.78], [3.777, 3.777, 1.78], [3.777, 6.294, 1.78], [3.777, 1.259, 1.78], [1.259, 5.036, 2.67], [1.259, 7.553, 2.67], [1.259, 2.518, 2.67], [3.777, 5.036, 2.67], [3.777, 7.553, 2.67], [3.777, 2.518, 2.67], [2.518, 2.518, 3.561], [2.518, 5.036, 3.561], [2.518, 0.0, 3.561], [5.036, 2.518, 3.561], [5.036, 5.036, 3.561], [5.036, 0.0, 3.561], [0.008, 3.776, 4.45], [2.51, 1.258, 4.45], [0.009, 6.295, 4.45], [2.51, 6.294, 4.45], [2.509, 3.777, 4.45], [0.008, 1.259, 4.45], [3.777, 1.259, 5.294], [3.778, 6.294, 5.293], [3.776, 3.776, 5.293], [1.258, 3.776, 5.388], [1.259, 6.293, 5.388], [1.258, 1.259, 5.388], [3.776, 5.035, 6.147], [3.774, -0.0, 6.149], [3.777, 2.518, 6.149], [1.259, 5.035, 6.319], [1.259, -0.001, 6.318], [1.26, 2.518, 6.319], [4.956, 5.037, 7.13], [2.594, 0.001, 7.133], [4.956, 7.552, 7.132], [4.958, 2.516, 7.13], [2.597, 2.516, 7.131], [2.596, 5.036, 7.13], [2.964, 3.777, 7.933], [4.588, 3.776, 7.932], [2.966, 6.294, 7.936], [4.588, 1.258, 7.936], [4.588, 6.294, 7.939], [2.966, 1.259, 7.939], [0.001, 6.293, 9.208], [0.006, 1.255, 9.206], [2.515, 1.259, 9.209], [2.513, 6.29, 9.207], [2.507, 3.781, 9.212], [5.047, 3.783, 9.211], [3.301, 4.793, 12.538], [0.783, 2.713, 12.553], [2.041, 7.532, 12.49], [4.559, 7.531, 12.491], [0.783, 5.575, 13.553], [3.3, 1.937, 13.554], [2.043, 3.759, 14.985], [4.559, 3.759, 14.985], [3.301, 6.559, 15.006], [0.783, 0.951, 15.011], [3.301, 1.851, 16.256], [0.784, 5.664, 16.256], [4.56, 7.534, 17.58], [2.042, 7.534, 17.58], [3.301, 4.681, 17.566], [0.784, 2.836, 17.563], [0.784, 5.646, 18.87], [3.301, 1.871, 18.869], [2.042, 3.758, 20.162], [4.56, 3.758, 20.162], [0.784, 0.907, 20.175], [3.302, 6.61, 20.175], [3.301, 1.887, 21.485], [0.784, 5.629, 21.484]]}}, {"contact_face": "(100)", "contact_strains_percent": [-3.0, -3.0], "area_angstrom2": 25.4, "formula": "C88F8Zn14Zr8", "electron_barrier_eV": 0.36, "hole_barrier_eV": 4.94, "interface_energy_J_per_m2": -2.37, "k_mesh": [6, 6, 1], "largest_force_eV_per_angstrom": 0.178, "relaxation_settled": true, "thickest_mixed_layer_angstrom": 0.0, "contact_atoms": 22, "contact_atoms_over_3.6_angstrom_from_the_semiconductors": 22, "structure_from_the_learned_potential": {"lattice_angstrom": [[5.035, 0.0, 0.0], [0.0, 5.035, 0.0], [-1.239, -0.003, 38.037]], "species": ["Zn", "Zn", "Zr", "Zn", "Zn", "Zr", "F", "F", "F", "F", "C", "C", "C", "C", "C", "C", "C", "C", "C", "C", "C", "C", "C", "C", "C", "C", "C", "C", "C", "C", "C", "C", "C", "C", "C", "C", "C", "C", "C", "C", "C", "C", "C", "C", "C", "C", "C", "C", "C", "C", "C", "C", "C", "C", "C", "C", "C", "C", "C", "C", "C", "C", "C", "C", "C", "C", "C", "C", "C", "C", "C", "C", "C", "C", "C", "C", "C", "C", "C", "C", "C", "C", "C", "C", "C", "C", "C", "C", "C", "C", "C", "C", "C", "C", "C", "C", "C", "C", "F", "F", "F", "F", "Zr", "Zn", "Zn", "Zr", "Zn", "Zn", "Zr", "Zn", "Zn", "Zr", "Zn", "Zn", "Zr", "Zn", "Zn", "Zr"], "cartesian_positions_angstrom": [[2.517, 2.526, -15.733], [5.023, 2.525, -15.732], [3.771, 0.008, -14.803], [1.253, 1.237, -13.907], [1.25, 3.812, -13.909], [3.768, 2.532, -12.976], [5.023, 1.281, -11.011], [2.542, 3.768, -11.002], [5.038, 3.768, -11.001], [2.529, 1.281, -11.012], [-0.0, 1.719, -9.688], [2.52, 3.32, -9.682], [5.033, 3.32, -9.684], [2.516, 1.721, -9.687], [1.256, 1.332, -8.914], [3.776, 1.338, -8.91], [1.26, 3.704, -8.914], [3.777, 3.703, -8.907], [1.26, 0.002, -8.092], [3.779, 0.006, -8.093], [3.779, 2.519, -7.916], [1.262, 2.515, -7.924], [5.036, 0.001, -7.166], [2.522, 0.003, -7.166], [5.039, 2.516, -7.065], [2.518, 2.515, -7.063], [2.518, 1.244, -6.22], [5.036, 3.791, -6.225], [5.04, 1.246, -6.222], [2.522, 3.791, -6.232], [1.259, 1.243, -5.332], [1.262, 3.788, -5.343], [3.782, 1.245, -5.334], [3.777, 3.791, -5.335], [1.258, 2.519, -4.453], [3.777, 2.518, -4.452], [1.26, 5.03, -4.444], [3.775, 0.0, -4.443], [2.518, 2.518, -3.561], [2.518, 0.0, -3.561], [0.0, 2.518, -3.561], [0.0, 0.0, -3.561], [2.518, 3.777, -2.67], [2.518, 1.259, -2.67], [0.0, 3.777, -2.67], [0.0, 1.259, -2.67], [3.777, 1.259, -1.78], [3.777, 3.777, -1.78], [1.259, 1.259, -1.78], [1.259, 3.777, -1.78], [3.777, 2.518, -0.89], [3.777, 5.036, -0.89], [1.259, 2.518, -0.89], [1.259, 5.036, -0.89], [0.0, 0.0, 0.0], [0.0, 2.518, 0.0], [2.518, 0.0, 0.0], [2.518, 2.518, 0.0], [0.0, 1.259, 0.89], [0.0, 3.777, 0.89], [2.518, 1.259, 0.89], [2.518, 3.777, 0.89], [1.259, 3.777, 1.78], [1.259, 1.259, 1.78], [3.777, 3.777, 1.78], [3.777, 1.259, 1.78], [1.259, 0.0, 2.67], [1.259, 2.518, 2.67], [3.777, 0.0, 2.67], [3.777, 2.518, 2.67], [2.518, 2.518, 3.561], [2.518, 0.0, 3.561], [5.036, 2.518, 3.561], [5.036, 0.0, 3.561], [5.036, 3.79, 4.45], [2.516, 1.247, 4.449], [0.002, 1.246, 4.45], [2.514, 3.788, 4.45], [3.775, 1.251, 5.338], [1.258, 3.796, 5.341], [3.773, 3.794, 5.336], [1.26, 1.246, 5.337], [1.257, 2.518, 6.172], [3.775, 2.524, 6.176], [3.773, 0.004, 6.28], [1.254, 0.006, 6.284], [-0.0, 2.524, 7.03], [2.514, 2.524, 7.035], [-0.004, 0.008, 7.203], [2.515, 0.001, 7.208], [-0.002, 1.344, 8.022], [-0.002, 3.708, 8.024], [2.516, 3.703, 8.032], [2.514, 1.337, 8.029], [3.778, 1.722, 8.8], [1.254, 1.722, 8.801], [3.778, 3.323, 8.802], [1.255, 3.323, 8.801], [1.254, 3.769, 10.117], [1.256, 1.276, 10.121], [3.782, 1.271, 10.118], [3.802, 3.787, 10.116], [0.005, 2.52, 12.079], [2.525, 3.802, 13.0], [2.522, 1.229, 13.003], [0.007, 0.001, 13.897], [3.791, 2.518, 14.825], [1.26, 2.52, 14.826], [2.528, 0.003, 15.801], [0.009, 1.264, 16.704], [0.008, 3.775, 16.705], [2.526, 2.521, 17.63], [3.786, 0.003, 18.565], [1.27, 0.002, 18.566], [0.012, 2.52, 19.499], [2.529, 3.775, 20.425], [2.528, 1.266, 20.427], [0.01, 0.006, 21.332]]}, "structure_relaxed_in_r2scan": {"lattice_angstrom": [[5.035, 0.0, 0.0], [0.0, 5.035, 0.0], [-1.228, -0.001, 39.818]], "species": ["Zn", "Zn", "Zr", "Zn", "Zn", "Zr", "F", "F", "F", "F", "C", "C", "C", "C", "C", "C", "C", "C", "C", "C", "C", "C", "C", "C", "C", "C", "C", "C", "C", "C", "C", "C", "C", "C", "C", "C", "C", "C", "C", "C", "C", "C", "C", "C", "C", "C", "C", "C", "C", "C", "C", "C", "C", "C", "C", "C", "C", "C", "C", "C", "C", "C", "C", "C", "C", "C", "C", "C", "C", "C", "C", "C", "C", "C", "C", "C", "C", "C", "C", "C", "C", "C", "C", "C", "C", "C", "C", "C", "C", "C", "C", "C", "C", "C", "C", "C", "C", "C", "F", "F", "F", "F", "Zr", "Zn", "Zn", "Zr", "Zn", "Zn", "Zr", "Zn", "Zn", "Zr", "Zn", "Zn", "Zr", "Zn", "Zn", "Zr"], "cartesian_positions_angstrom": [[2.493, 2.521, -16.689], [5.021, 2.521, -16.689], [3.757, 0.004, -15.797], [1.239, 1.243, -14.72], [1.238, 3.798, -14.718], [3.756, 2.52, -14.072], [5.038, 1.261, -10.986], [2.515, 3.777, -10.986], [5.034, 3.778, -10.984], [2.52, 1.26, -10.982], [-0.001, 1.71, -9.713], [2.517, 3.328, -9.713], [5.035, 3.328, -9.712], [2.519, 1.71, -9.711], [1.259, 1.34, -8.91], [3.777, 1.339, -8.906], [1.259, 3.7, -8.91], [3.775, 3.699, -8.909], [1.261, 0.002, -8.097], [3.777, 0.0, -8.095], [3.778, 2.52, -7.922], [1.26, 2.519, -7.924], [5.037, 0.002, -7.172], [2.519, 0.002, -7.171], [5.037, 2.518, -7.069], [2.518, 2.52, -7.069], [2.517, 1.247, -6.229], [5.035, 3.792, -6.231], [5.038, 1.246, -6.228], [2.517, 3.793, -6.228], [1.26, 1.246, -5.338], [1.258, 3.79, -5.34], [3.777, 1.247, -5.341], [3.777, 3.79, -5.34], [1.259, 2.519, -4.454], [3.777, 2.518, -4.454], [1.259, 5.035, -4.446], [3.777, 0.002, -4.446], [2.518, 2.518, -3.561], [2.518, 0.0, -3.561], [0.0, 2.518, -3.561], [0.0, 0.0, -3.561], [2.518, 3.777, -2.67], [2.518, 1.259, -2.67], [0.0, 3.777, -2.67], [0.0, 1.259, -2.67], [3.777, 1.259, -1.78], [3.777, 3.777, -1.78], [1.259, 1.259, -1.78], [1.259, 3.777, -1.78], [3.777, 2.518, -0.89], [3.777, 5.036, -0.89], [1.259, 2.518, -0.89], [1.259, 5.036, -0.89], [0.0, 0.0, 0.0], [0.0, 2.518, 0.0], [2.518, 0.0, 0.0], [2.518, 2.518, 0.0], [0.0, 1.259, 0.89], [0.0, 3.777, 0.89], [2.518, 1.259, 0.89], [2.518, 3.777, 0.89], [1.259, 3.777, 1.78], [1.259, 1.259, 1.78], [3.777, 3.777, 1.78], [3.777, 1.259, 1.78], [1.259, 0.0, 2.67], [1.259, 2.518, 2.67], [3.777, 0.0, 2.67], [3.777, 2.518, 2.67], [2.518, 2.518, 3.561], [2.518, 0.0, 3.561], [5.036, 2.518, 3.561], [5.036, 0.0, 3.561], [5.034, 3.789, 4.45], [2.517, 1.246, 4.45], [-0.001, 1.247, 4.451], [2.518, 3.79, 4.451], [3.775, 1.247, 5.339], [1.257, 3.789, 5.337], [3.776, 3.789, 5.34], [1.259, 1.244, 5.338], [1.26, 2.517, 6.176], [3.778, 2.518, 6.18], [3.777, 0.0, 6.279], [1.26, -0.001, 6.278], [0.002, 2.521, 7.033], [2.518, 2.515, 7.034], [0.001, 0.0, 7.205], [2.518, -0.004, 7.205], [0.001, 1.341, 8.014], [-0.001, 3.697, 8.018], [2.519, 3.694, 8.019], [2.518, 1.335, 8.017], [3.778, 1.708, 8.818], [1.259, 1.707, 8.82], [3.778, 3.329, 8.825], [1.258, 3.327, 8.821], [1.257, 3.78, 10.096], [1.256, 1.258, 10.095], [3.782, 1.256, 10.092], [3.776, 3.787, 10.099], [0.01, 2.52, 12.995], [2.528, 3.796, 13.624], [2.528, 1.246, 13.623], [0.01, 0.002, 14.685], [3.782, 2.52, 15.598], [1.275, 2.52, 15.598], [2.528, 0.003, 16.537], [0.01, 1.265, 17.489], [0.01, 3.776, 17.489], [2.528, 2.52, 18.431], [3.786, 0.002, 19.359], [1.27, 0.002, 19.359], [0.01, 2.52, 20.285], [2.528, 3.774, 21.231], [2.528, 1.266, 21.231], [0.01, 0.002, 22.177]]}}], "notes_on_the_results": {"notes": ["the relaxation of cell 1 stopped before it had settled, so those values aren't a fully relaxed interface's", "the search could add or remove atoms at the chemical potentials given, as if from a reservoir, and the interface energy includes what that gained; had the two crystals been their only source, with pure elements left over, the same cells would give −2.26 J/m², or less if those elements reacted in turn"]}, "run_times": ["structure search with the learned potential PET-MAD, 2 runs (118 to 166 atoms): 1,101 to 1,206 s each on 16 vCPUs (AMD EPYC).", "r²SCAN relaxation in our DFT code, 2 runs (118 to 166 atoms): 417 to 473 s each on 16 vCPUs (AMD EPYC).", "r²SCAN single point in our DFT code, 2 runs (118 to 166 atoms): 192 to 720 s each on 16 vCPUs (AMD EPYC, Intel Xeon)."]}